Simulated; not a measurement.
{"film": "amorphous InGaZnO₄ of low density (5.24 g/cm³)", "defect": "one added H", "method": "Plane-wave PAW DFT in VASP 6.6.1, with the potentials In_d, Ga_d_GW, Zn, O and H, at 450 eV, in a periodic amorphous cell of about 72 metal atoms, made self-consistent at the one k-point (¼, ¼, ¼). Each run begins with a rough one in PBEsol, which in a charged cell gives a BRMIX warning, as it starts from neutral atoms. Every run is a single point at a structure that r²SCAN relaxed in our DFT code, in a cell that a learned potential had quenched. A defect's structure is a minimum from a search about one site. It needn't be the lowest there, nor its charge the stable one. The cell has one defect for about 100 O, and a uniform background cancels any charge. Its O are matched to the perfect film's by the least movement, which also names any vacant site, and a distance from the defect is from the nearest of that site and its H. r²SCAN and LAK are meta-GGAs, and HSE06 is a screened hybrid. A shift is a core electron's binding energy, as XPS sees it, less its element's mean in the perfect cell. An initial-state shift has no hole, and is that of the depth of r²SCAN's 1s level, for the metals too. A shift with the hole comes from the cost in total energy of taking an electron from one atom's O 1s, In 3d, Ga 2p or Zn 2p shell and out of the cell, while the valence electrons relax, without spin, and the atoms and the other core electrons are held. That cost less the 1s level's depth is set against its mean over eight O, or two atoms of that metal, drawn at random from the perfect cell, and the difference is added to the initial-state shift. A defect's cell is aligned with the perfect one on the levels of the half of the atoms that lie furthest from the defect. The atoms described are any hydroxyl's O, the nearest metal to any H on metal and, where electrons are trapped, the nearby metal or pair of metals whose spheres gain most s electrons in r²SCAN. Beside an H, those must also match the metals that hold the electrons in our DFT code. If that leaves no O or no metal, the most changed one is added, which is that within 4 Å whose 1s level the defect moves most, up or down. In, Ga and Zn count as bonded to O within 2.65, 2.35 and 2.5 Å, and to H within 2.45, 2.2 and 2.25, and H to O within 1.3.", "film's_making": "The film is modelled by 8 cubic, periodic and stoichiometric cells of 168 atoms, with no surface and no hydrogen of their own. A learned potential cooled each from a melt, at 10 K/ps from 1,900 to 700 K, in a swollen box that it then released, which left it less dense, with wider voids. r²SCAN relaxed the cells to zero pressure, though a cube keeps a shear stress of about 1 GPa, and aged them: it put a vacancy (neutral, and +2) or a proton at each O, or a hydride beside each metal atom, relaxed, undid that and relaxed again, and kept any form that was over 0.04 eV lower with no O–O or metal–metal bond. A wider search can still find lower ones. A sputtered or ALD film isn't made so, and its structure may differ.", "known_errors": "An initial-state shift can have the wrong sign beside a defect: in our first 450 or so defects, r²SCAN's hole added 0.4 to 1.0 eV at a hydroxyl, and took 0.3 to 1.0 eV from a metal with trapped electrons, 0.2 ± 0.1 from a hydride's metal and 0.1 ± 0.2 from an O beside a vacancy. Beside a charged defect that was alone, with no free carriers, the shifts would be roughly 0.2 eV higher for each positive charge and lower for each negative one, which can be 100% of them, and that isn't added. The few drawn atoms leave the zero of the shifts with a hole unsure by about 0.04 eV, or 8% of a shift of 0.5 eV. In five defects' cells, a cutoff of 600 eV or four k-points moved r²SCAN's shifts by at most 0.01 eV, or 2% of their mean size. Between gases, such shifts were within about 5% of those of PySCF with all electrons, though each metal had only two or three gases. No larger cell was tried, and no second code has repeated a film.", "lab_check": "Against hydroxyls' measured O 1s shifts in eight crystalline hydroxides and oxyhydroxides, r²SCAN's were 14% (0.16 eV) off on average, mostly too small, which passes our bar of 25%. LAK's and HSE06's were 12% off. In amorphous InGaZnO₄, ZnGa₂O₄ and ZnAl₂O₄, seven separations of O 1s from a metal's line, less the same in that metal's own oxide, were 92% (0.23 eV) off in r²SCAN, which misses that bar, though the sources themselves scatter by 0.1 to 0.3 eV. The shifts of metal–metal bonds in GaSe and InSe had the right sign and were 33% too small, but are too few for a test. No shift at a vacancy or a hydride was checked.", "series": "XPS shifts: added H atoms in amorphous InGaZnO₄ of low density (5.24 g/cm³)", "cell": {"name": "cell 8, site 75", "atoms_with_no_defect": "In24 Ga24 Zn24 O96", "side_Å": 13.34, "film's_density_g/cm³": 5.24}, "charge": "−1", "hydrogen_is": "a hydroxyl", "atoms_within_4_Å_of_the_defect_or_described_below,_by_their_numbers_in_this_cell,_xyz_in_Å": "H 168: 0.00 0.00 0.00; O 139: -0.79 -0.30 -0.47; O 125: 1.57 0.20 -1.71; Zn 53: -0.29 0.21 -2.34; Zn 51: -2.27 0.78 0.24; Ga 28: -0.27 -2.68 0.10; O 75: 0.14 -2.12 1.87; O 138: -1.92 0.21 2.10; In 2: 1.85 -1.93 -1.39; O 111: -0.54 2.10 -2.38; O 163: -2.16 -2.52 0.57; Zn 71: -1.70 -1.67 2.43; Zn 50: 0.54 3.13 -1.21; O 100: -2.72 2.59 -0.17; O 80: -3.73 -0.15 -0.85; O 122: 1.37 3.56 0.44; Ga 45: 2.79 1.26 -2.48; O 107: 3.65 -1.47 -0.33; Ga 25: 1.69 -2.29 2.78; O 159: -1.29 -0.79 -3.70", "about_this_form": ["Its H is bonded as at charge +1, and metals nearby trap the two further electrons. Except in Ga-rich films with no In, such forms nearly always lie over their site's form at +1 in HSE06, even with the Fermi level at the conduction edge.", "The film doesn't go back once this defect is undone, so its changes include a lasting rearrangement."], "atoms": [{"line": "O 1s of atom 139", "is": "a hydroxyl's O", "neighbours_(and_how_many_O_each_metal_has)": "Zn at 1.96 Å (4 O), Zn at 2.01 Å (4 O); H at 0.967 Å", "from_the_defect_Å": 0.97, "in_the_perfect_film": "Ga at 1.81 Å (4 O), Zn at 2.01 Å (4 O), In at 2.08 Å (5 O)", "moved_from_there_Å": 2.03, "initial-state_shift_in_r²SCAN_eV": -0.07, "of_which_the_change_from_the_perfect_film_eV": 0.12, "shift_with_the_hole_eV": {"r²SCAN": 0.67, "LAK": 0.71, "HSE06": 0.59}}, {"line": "In 3d of atom 2", "is": "a metal with a share of the trapped electrons", "neighbours": "O at 2.10, 2.14, 2.16 and 2.55 Å; nearest metal Ga at 2.70 Å", "from_the_defect_Å": 3.01, "in_the_perfect_film": "O at 2.05, 2.08, 2.08, 2.14 and 2.38 Å; nearest metal Zn at 3.01 Å", "moved_from_there_Å": 0.35, "s_electrons_gained_in_r²SCAN": 0.14, "initial-state_shift_in_r²SCAN_eV": -0.35, "of_which_the_change_from_the_perfect_film_eV": 0.0, "shift_with_the_hole_eV": {"r²SCAN": -0.83, "LAK": -0.84, "HSE06": -0.92}}, {"line": "Ga 2p of atom 28", "is": "a metal with a share of the trapped electrons", "neighbours": "O at 1.90, 1.92 and 1.96 Å; nearest metal In at 2.70 Å", "from_the_defect_Å": 2.69, "in_the_perfect_film": "O at 1.81, 1.84, 1.86 and 1.88 Å; nearest metal Zn at 2.86 Å", "moved_from_there_Å": 0.32, "s_electrons_gained_in_r²SCAN": 0.06, "initial-state_shift_in_r²SCAN_eV": 0.1, "of_which_the_change_from_the_perfect_film_eV": 0.24, "shift_with_the_hole_eV": {"r²SCAN": -0.42, "LAK": -0.43, "HSE06": -0.47}}], "other_atoms_within_4_Å": {"columns": "the atom (and its neighbours), its distance from the defect in Å, its initial-state shift in r²SCAN, and the change in that from the perfect film, in eV", "rows": ["O 125 (InGaZn) 2.33 -0.63 -0.04", "Zn 53 (4 O) 2.37 -0.55 -0.37", "Zn 51 (4 O) 2.42 -0.47 -0.47", "O 75 (Ga2Zn) 2.83 -0.34 -0.13", "O 138 (GaZn2) 2.85 -0.60 -0.46", "O 111 (InZn2, was InZn3) 3.22 -0.87 -1.00", "O 163 (Ga2Zn2) 3.37 0.19 -0.16", "Zn 71 (4 O) 3.40 -0.29 -0.21", "Zn 50 (4 O) 3.40 -0.14 -0.11", "O 100 (In2Zn, was In2Zn2) 3.76 -0.46 -0.40", "O 80 (GaZn2) 3.83 -0.41 -0.10", "O 122 (In2Zn) 3.83 -0.16 0.09", "Ga 45 (4 O) 3.94 -0.28 0.02", "O 107 (In2Zn) 3.95 -0.47 -0.25", "Ga 25 (4 O) 3.98 -0.41 -0.02", "O 159 (InGaZn) 4.00 0.25 0.02"]}, "initial-state_shifts_in_r²SCAN_of_the_cell's_95_O_other_than_a_hydroxyl's": {"mean_change_from_the_perfect_film_of_the_10_within_4_Å_eV": -0.24, "greatest_eV": {"here": 0.78, "at_the_same_sites_in_the_perfect_film": 0.76}, "number_over_+0.8_eV": {"here": 0, "at_the_same_sites_in_the_perfect_film": 0}}, "rough_addition_to_the_shifts_beside_the_defect_if_it_were_alone,_with_no_background_or_free_carriers,_as_a_point_charge_in_the_film's_calculated_static_permittivity_eV": -0.25, "mean_seconds_for_one_hole_on_16_vCPUs,_with_the_last_two_starting_from_r²SCAN's_orbitals": {"the start in PBEsol": 273, "r²SCAN": 457, "LAK": 595, "HSE06": 3026}, "run_times": ["r²SCAN ground state, with core levels and field gradients, in VASP, 2 runs (168 to 169 atoms): 573 to 844 s each on 16 vCPUs (AMD EPYC).", "single points with a core hole in r²SCAN, then LAK, then HSE06, in VASP, 3 runs (169 atoms): 2,772 to 5,190 s each on 16 vCPUs (AMD EPYC).", "LAK ground state, with core levels and field gradients, in VASP (169 atoms): 765 s on 16 vCPUs (Intel Xeon).", "HSE06 ground state, with core levels and field gradients, in VASP (169 atoms): 3,348 s on 16 vCPUs (AMD EPYC)."]}